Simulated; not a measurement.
{"formula": "Sc2MgPd4Ga", "space_group": "R-3m", "property": "plasma frequency and Fermi velocity", "method": {"name": "r²SCAN", "program": "The DFT code and BoltzTraP2 26.3.1", "known_error": "In our tests on 28 metals, its plasma frequencies missed the measured ones by 13% in the median and were mostly too high, most of all in the magnets Fe and FeSn, at 1.7 and 2.6 times the measured."}, "notes": ["BoltzTraP2 interpolated the bands from 396 irreducible k-points. The sums over the Fermi surface are at 300 K, without spin–orbit coupling. The plasma frequency is Drude's, unscreened. All electrons are taken to have one mean free path λ, which isn't calculated. Correlations that make electrons heavier are left out."], "structure": {"cell": {"a": 4.522, "c": 22.156}, "sites": [["Sc", "6c", 0, 0, 0.2483], ["Mg", "3a", 0, 0, 0], ["Pd", "6c", 0, 0, 0.1261], ["Pd", "6c", 0, 0, 0.3765], ["Ga", "3b", 0, 0, 0.5]], "relaxed_in": "r²SCAN", "starting_structure": "a calculated one from the Alexandria database"}, "values": {"plasma_frequency_eV": 5.59, "rms_fermi_velocity_1e5_m_per_s": 6.27, "resistivity_times_mean_free_path_1e-16_ohm_m2": 10.2, "lowest_plasma_frequency_eV": 5.56, "highest_plasma_frequency_eV": 5.6, "resistivity_times_mean_free_path_along_best_axis_1e-16_ohm_m2": 10.1, "resistivity_times_mean_free_path_along_worst_axis_1e-16_ohm_m2": 10.3}, "ground_state": {"method": "r²SCAN", "program": "dft", "energy_above_hull_meV_per_atom": 11, "magnetic_order": "none"}, "notes_on_the_results": {"notes": ["The plasma frequency is 5.60 eV in the ab plane and 5.56 along c, with a root mean square of 5.59. On their own k-mesh, these sums have 0.50 states per eV and atom at the Fermi level.", "The resistivity times λ is 10.1 × 10⁻¹⁶ Ω m² in the ab plane and 10.3 along c, with a harmonic mean of 10.2."]}, "run_times": {"this_property": ["r²SCAN single point with band energies, 2 runs (8 atoms, 392 k-points): 14 s (bands at 58 k-points) and 25 s (bands at 169 k-points) on 4 vCPUs (AMD EPYC).", "r²SCAN single point with band energies, 3 runs (8 atoms, 392 k-points): from 14 s to 18 s (both of those: bands at 320 k-points) on 16 vCPUs (AMD EPYC), summing to 49 s.", "BoltzTraP2, band interpolation and Boltzmann transport, 3 runs (8 atoms): from 8 s (4 bands, 58 irreducible k-points) to 9 s (5 bands, 396 irreducible k-points) on 4 vCPUs (AMD EPYC), summing to 26 s.", "Together these used 17 vCPU-minutes."]}}